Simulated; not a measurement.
{"formula": "Ca2Mg3Pd", "space_group": "R-3m", "property": "Bader charges", "method": {"name": "r²SCAN, with Bader's analysis of the density", "program": "our DFT code", "known_error": "In our tests on over 100 crystals, our DFT code's and VASP's mean charges of an element differed by 0.01 e in the median, and by about 0.3 e at most, in perchlorates, where our DFT code's match a calculation with all the electrons."}, "notes": ["A Bader charge is not an oxidation state: in a salt it's usually smaller, and in an alloy it also counts how the atoms share the space.", "Our own script averages the atoms' charges, and gives any maximum of the density on a bond between two like atoms of a non-metal or metalloid to those atoms.", "Electrons between the atoms, as in an electride, count as an atom's unless the density has a maximum there."], "structure": {"cell": {"a": 5.994, "c": 14.224}, "sites": [["Ca", "6c", 0, 0, 0.3728], ["Mg", "9d", 0.5, 0, 0.5], ["Pd", "3a", 0, 0, 0]], "relaxed_in": "r²SCAN", "starting_structure": "a calculated one from the Alexandria database"}, "values": {"mean_charges_e": {"Ca": 1.25, "Mg": 0.5, "Pd": -4.0}, "mean_basin_volumes_Å3": {"Ca": 16.8, "Mg": 18.2, "Pd": 59.2}}, "ground_state": {"method": "r²SCAN", "program": "our DFT code", "energy_above_hull_meV_per_atom": 81, "magnetic_order": "none"}, "run_times": {"this_property": ["Our DFT code, r²SCAN single point with Bader charges (6 atoms, 676 k-points): 22 s on 4 vCPUs (AMD EPYC)."]}}